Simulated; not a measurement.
{"formula": "LaBi2O4F", "space_group": "P4/mmm", "property": "spin–orbit splittings at the band edges", "method": {"name": "r²SCAN with spin–orbit coupling", "program": "dft", "known_error": "In our tests on 11 semiconductors with no atom heavier than tellurium, r²SCAN's split-off energies were typically 5% under the measured ones (in Carrier and Wei, arXiv:cond-mat/0403409), while its gaps are usually too narrow, and its spin splittings have had only one test against measurement (Sakano et al., arXiv:1205.3005)."}, "notes": ["The bands, and so the gap, were made self-consistent with spin–orbit coupling, with no atom moved.", "The crystal has an inversion, which with time reversal keeps every level twofold, so no band's spins are split.", "Coordinates of k are in the reciprocal axes of the conventional cell.", "The remaining notes are on the crystal's structure and ground state.", "The gap in r²SCAN is typically 20 to 30% too narrow, by our tests.", "With spin–orbit coupling a gap in r²SCAN is usually too narrow, so it needn't be nearer the real one than the gap without."], "values": {"r²SCAN_gap_without_the_coupling_eV": 1.49, "r²SCAN_gap_with_the_coupling_eV": 1.38, "valence_top_at": "near k = (0.31, 0, 0)", "conduction_bottom_at": "Γ", "valence_spin_splitting_meV": 0, "valence_spin_splitting_coefficient_α_eV_Å": 0, "conduction_spin_splitting_meV": 0, "conduction_spin_splitting_coefficient_α_eV_Å": 0}, "structure": {"cell": {"a": 3.895, "c": 8.767}, "sites": [["La", "1a", 0, 0, 0], ["Bi", "2h", 0.5, 0.5, 0.2995], ["O", "4i", 0, 0.5, 0.1755], ["F", "1b", 0, 0, 0.5]], "relaxed_in": "r²SCAN", "starting_structure": "a calculated one from the Open Quantum Materials Database"}, "ground_state": {"method": "r²SCAN", "program": "dft", "energy_above_hull_meV_per_atom": 89, "magnetic_order": "none"}, "notes_on_the_results": {"notes": ["Without the coupling, neither edge is a threefold level that lies clear of the other bands, so no split-off energy is given."]}, "run_times": {"this_property": ["r²SCAN+SOC single point with band energies (8 atoms, 64 k-points, with a search for the band edges over many further k-points): 7 s on 16 vCPUs (AMD EPYC)."]}}